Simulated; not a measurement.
{"formula": "Na4Ce3TbS8", "space_group": "R-3m", "property": "relaxed structure and formation energy", "method": {"name": "r²SCAN", "program": "our DFT code", "known_error": "On compounds of trivalent lanthanides with 4f in the core in our tests, it missed measured volumes by 1.5% and five formation enthalpies by 0.1 eV per atom on average. Its competing phases and elements may have used any of our builds. Put on one zero, their energies agreed within 0.13 meV per atom in nine of ten, but about one magnetic run in fifty ended in another state."}, "notes": ["A learned potential took the relaxation's first steps, and DFT finished it. No distortion of lower symmetry was looked for, except any that an order of spins or orbitals brings, so the crystal may be unstable against one.", "The hull is built from a list of measured and predicted phases of these elements, in the same method. Most of those were relaxed by a learned potential and then loosely by DFT, which in a few left the potential's cell as it was.", "A label such as Na1 counts that element's sites, in the structure's order.", "The formation energy is relative to bcc Na, fcc Ce, hcp Tb (taken without spin, though weak 5d moments would lower that metal by about 20 meV per atom in r²SCAN with 4f frozen) and orthorhombic S₈.", "Our list of phases has no other structure of this formula, so none was compared.", "Tb is calculated as trivalent, with its 4f electrons held in the core, so their moment and levels are left out. Its PAW file is pslibrary's, regenerated with an added f projector that was set by agreement with VASP.", "Holding 4f in the core leaves false steps in formation energy from one lanthanide to the next. The energy above the hull mostly cancels these steps. r²SCAN leaves the 4f electron of trivalent Ce at the Fermi level, which can make an insulator a metal. A partly filled 4f shell has several states in r²SCAN, and a calculation can end in one that is up to 0.1 eV per atom above the lowest. A frozen 4f shell overstates the lanthanides' contraction. In our r²SCAN tests against measured cells, insulators' volumes were typically 2% too large with Pr or Nd and 1 to 2% too small with Dy to Tm, against 0.5% too large with Y, La or Lu.", "Beside the open 4f shell of trivalent Ce, Eu or Yb, the gap in r²SCAN usually opens at the 4f levels, and was 4 to 8 times too narrow in our tests on five oxides.", "r²SCAN can choose the wrong magnetic order, or give one to a crystal that really has none.", "The moment on Ce is the spin alone, without the orbital moment, which opposes the spin and is usually larger."], "caution": "Some of these results are doubtful; see the notes after them.", "structure": {"cell": {"a": 8.249, "c": 19.869}, "sites": [["Na", "3a", 0, 0, 0], ["Na", "9e", 0.5, 0, 0], ["Ce", "9d", 0.5, 0, 0.5], ["Tb", "3b", 0, 0, 0.5], ["S", "6c", 0, 0, 0.2455], ["S", "18h", 0.1626, 0.8374, 0.5774]], "relaxed_in": "r²SCAN", "before_relaxation": {"source": "a calculated one from the Alexandria database", "space_group": "R-3m", "cell": {"a": 8.217, "c": 20.001}, "sites": [["Na", "3a", 0, 0, 0], ["Na", "9e", 0.5, 0, 0], ["Ce", "9d", 0.5, 0, 0.5], ["Tb", "3b", 0, 0, 0.5], ["S", "6c", 0, 0, 0.2443], ["S", "18h", 0.1637, 0.8363, 0.5768]]}}, "values": {"formation_energy_eV_per_atom": -2.102, "energy_above_hull_meV_per_atom": 4, "band_gap_eV": 0.74, "density_g_per_cm3": 3.95, "volume_Å3_per_atom": 24.39, "magnetic_order_without_the_4f_moments_of_Tb": "ferromagnetic", "kind_of_order_is_decided_in_this_method": false, "net_moment_without_the_4f_moments_of_Tb_μB_per_formula_unit": 3.0, "dimensions_of_bonding": 3, "is_polar": false, "nearest_neighbours_Å": {"Tb–S": 2.79, "Ce–S": 2.85, "Na–S": 2.95}, "neighbours": {"Na1": "6 S at 3.02 Å [NaS₆ octahedron]", "Na2": "6 S at 2.95 Å [NaS₆ octahedron, angles 86 to 94°]", "Ce": "6 S (2 at 2.85 and 4 at 2.86 Å) [CeS₆ octahedron, angles 85 to 95°]", "Tb": "6 S at 2.79 Å [TbS₆ octahedron]", "S1": "3 Ce at 2.85 Å and 3 Na at 2.95 Å", "S2": "1 Tb at 2.79 Å, 2 Ce at 2.86 Å and 3 Na (2 at 2.95 and 1 at 3.02 Å)"}, "lowest_mixture_of_other_formulas": [{"formula": "NaCeS2", "space_group": "R-3m", "share_of_atoms": 0.75, "formation_energy_eV_per_atom": -2.094, "structure_is_from": "the Materials Project"}, {"formula": "NaTbS2", "space_group": "R-3m", "share_of_atoms": 0.25, "formation_energy_eV_per_atom": -2.143, "structure_is_from": "the Materials Project"}], "energy_above_that_mixture_meV_per_atom": 4}, "notes_on_the_results": {"notes": ["Through its 6 S, Na1 shares edges with 6 Na and 6 Ce, and corners with 6 Tb. Through its 6 S, Na2 shares edges with 6 Na, 4 Ce and 2 Tb, and corners with 6 Ce. Through its 6 S, Ce shares edges with 6 Na, 4 Ce and 2 Tb, and corners with 6 Na. Through its 6 S, Tb shares edges with 6 Na and 6 Ce, and corners with 6 Na.", "The magnetic order is undecided, since the lowest states are too close to rank with confidence.", "The gap depends on the order: in r²SCAN and on the same k-points, another state, with opposed spins and no net moment, has a gap that is 0.06 eV wider.", "Whether the band gap is direct is left open, since the calculated cell is nearly 4 copies of a smaller one, whose bands it folds together."]}, "run_times": {"relaxation_and_ground_state": ["The learned potential PET-OMat, first guess at the structure, which DFT may not use (16 atoms): 12 s on 4 vCPUs (AMD EPYC).", "Our DFT code, r²SCAN single point, 2 runs (16 atoms, 3×3×3 k-mesh, spin-polarised): 2.2 min and 2.7 min (light settings) on 4 vCPUs (Intel Xeon).", "Our DFT code, r²SCAN single point (16 atoms, 128 k-points, spin-polarised): 2.6 min on 16 vCPUs (Intel Xeon).", "Our DFT code, r²SCAN relaxation (16 atoms, 4×4×4 k-mesh, spin-polarised, 5 steps): 17 s on 16 vCPUs (Intel Xeon).", "Our DFT code, r²SCAN single point, 7 runs (spin-polarised): from 8 s (16 atoms, 128 k-points) to 49 s (32 atoms, 32 k-points, light settings) on 16 vCPUs, summing to 3.4 min.", "Our DFT code, r²SCAN single point, 4 runs (16 atoms, light settings): from 11 s (3×3×3 k-mesh) to 45 s (4×4×4 k-mesh, spin-polarised) on 4 vCPUs (Intel Xeon), summing to 2.1 min.", "Our DFT code, r²SCAN single point with band energies, 2 runs (16 atoms, 128 k-points, spin-polarised): 26 s (bands at 18 k-points) and 41 s (bands at 61 k-points) on 16 vCPUs (Intel Xeon).", "Together these used 2.4 vCPU-hours."]}}